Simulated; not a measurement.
{"formula": "TiGeSi", "space_group": "Cmcm", "property": "phonon-limited electrical resistivity", "method": {"name": "Harmonic phonons and their coupling to the electrons by linear response in r²SCAN, without spin–orbit coupling, and then the Boltzmann equation, whose result our own script scales to the converged plasma energy", "program": "dft", "known_error": "In our tests it gave 0.35 to 1.6 times the measured resistivities of 37 compounds, and typically 0.85 times."}, "notes": ["Ge and Si are ordered here on sites with like surroundings, over which a real sample may mix them at random. The resistivity is the ordered model's. Scattering by disorder is left out, and can far outweigh the phonons', so the disordered alloy's may be many times higher.", "The mesh of phonons stands for a supercell 11 Å wide. The electrons' smearing of 0.4 eV, with which the phonons were calculated, can hide a weak charge-density wave. For the sums over the Fermi surface, the phonons and their coupling were interpolated onto a much denser mesh.", "The resistivity that is given without an axis is the inverse of the conductivity's mean over directions, the mean free path is a mean too, and the plasma energy a root mean square.", "In our tests on 20 superconductors, λ in r²SCAN was typically 1.5 times the value inferred from experiment."], "caution": "Some of these results are doubtful; see the notes after them.", "structure": {"cell": {"a": 3.575, "b": 14.085, "c": 3.608}, "sites": [["Ti", "4c", 0, 0.1088, 0.25], ["Ge", "4c", 0, 0.4366, 0.25], ["Si", "4c", 0, 0.7499, 0.25]], "relaxed_in": "r²SCAN", "starting_structure": "a calculated one from the Alexandria database"}, "values": {"resistivity_300K_microohm_cm": 20, "resistivity_by_axis_300K_microohm_cm": {"a": 17, "b": 49, "c": 15}, "resistivity_rise_300K_percent_per_K": 0.41, "resistivity_77K_microohm_cm": 1.7, "resistivity_of_8nm_wire_along_best_of_three_axes_300K_microohm_cm": 35, "current_weighted_mean_free_path_300K_nm": 13, "drude_lifetime_300K_fs": 26, "electronic_thermal_conductivity_by_wiedemann_franz_300K_W_per_m_K": 36, "plasma_energy_eV": 3.0, "plasma_energy_by_axis_eV": {"a": 3.3, "b": 2.0, "c": 3.6}, "root_mean_square_fermi_speed_1e6_m_per_s": 0.48, "states_of_both_spins_at_fermi_level_per_eV_per_atom": 0.24, "electron_phonon_coupling_lambda": 0.18, "transport_electron_phonon_coupling": 0.18, "phonon_energy_below_which_half_of_the_transport_coupling_lies_meV": 34, "phonon_energy_below_which_half_of_the_resistivity_at_77K_lies_meV": 20}, "ground_state": {"method": "r²SCAN", "program": "dft", "energy_above_hull_meV_per_atom": 56, "magnetic_order": "none"}, "notes_on_the_results": {"notes": ["In μΩ cm, the resistivity is 1207 times the transport coupling, λ_tr, over the square of the plasma energy in eV, times 0.88 for how fully 300 K excites the phonons, and times 0.98 for the rest: the current favours the states that scatter least, and the bands change within kT of the Fermi level. The rise with temperature and the value at 77 K are by Ziman's formula, which at 77 K lay 10 to 80% above the full Boltzmann equation in our tests.", "The wire is a square one along c, the best of three directions at right angles, whose walls scatter every electron diffusely. Wires in other directions may differ: in our two tests on cubic metals, they gave up to 7% more in NiAl, and about twice as much in ReO₃.", "The mean free path isn't scaled to the converged plasma energy, and its convergence with the mesh for the Fermi surface wasn't checked. With an eighth of the points on the mesh for the Fermi surface, the resistivity comes out 3% lower, and changes by up to 4% along single directions, and the wire's differs by 3%. The full mesh's density of states is within 3% of the converged one. The phonons' own mesh wasn't refined. At q = (0, 1, 0), q = (0, 1, 0.5), q = (0.5, 0.5, 0) and q = (0.5, 0.5, 0.5) in the reciprocal axes of the cell that is given, where a distortion would double the primitive cell, the phonons are merely interpolated, so an instability there could be missed."]}, "run_times": {"this_property": ["r²SCAN single point (6 atoms, 100 k-points): 4 s on 4 vCPUs (Intel Xeon 6975P-C).", "r²SCAN single point (6 atoms, 1,080 k-points): 4 s on 16 vCPUs (AMD EPYC).", "r²SCAN relaxation (6 atoms, 450 k-points, 3 steps): 5 s on 16 vCPUs (AMD EPYC).", "r²SCAN DFPT electron–phonon coupling with its ground state, Boltzmann resistivity and Eliashberg equations (6 atoms, 540 k-points, 20-point q-mesh, 10,240-point fine k- and q-mesh): 70 min on 60 vCPUs (Intel Xeon).", "Together these used 70 vCPU-hours."]}}